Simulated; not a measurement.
{"formula": "Y2ScAu", "space_group": "Imm2", "property": "electric field gradients and quadrupole couplings", "method": {"name": "r²SCAN", "program": "dft", "known_error": "These runs use's own PAW data, which differ from the ground state's."}, "notes": ["The gradients are for atoms at rest. Vzz is the tensor's principal value of largest size. A coupling is the size of eQVzz/h, for the isotope's tabulated quadrupole moment Q (Stone, IAEA, INDC(NDS)-0833, 2021). A site's number counts its element's sites in the structure's order.", "Spin–orbit coupling is left out, which can move the gradients at and beside Au. In our tests it moved some heavy elements' by next to nothing, and Bi's in Bi₂Se₃ by over half."], "caution": "Some of these results are doubtful; see the notes after them.", "values": {"sites": {"Y1": {"Vzz_1e21_V_per_m2": 8.02, "asymmetry": 0.03}, "Y2": {"Vzz_1e21_V_per_m2": -2.98, "asymmetry": 0.96}, "Sc": {"Vzz_1e21_V_per_m2": 4.01, "asymmetry": 0.13, "isotope": "45Sc", "quadrupole_coupling_size_MHz": 21.3, "highest_NQR_line_MHz": 4.56}, "Au": {"Vzz_1e21_V_per_m2": -15.4, "asymmetry": 0.31, "Vzz_axis": "along b", "isotope": "197Au", "quadrupole_coupling_size_MHz": 204, "highest_NQR_line_MHz": 104}}}, "structure": {"cell": {"a": 3.623, "b": 5.174, "c": 11.095}, "sites": [["Y", "2a", 0, 0, 0], ["Y", "2b", 0, 0.5, 0.2091], ["Sc", "2a", 0, 0, 0.4131], ["Au", "2b", 0, 0.5, 0.7215]], "relaxed_in": "r²SCAN", "starting_structure": "a calculated one from the Alexandria database"}, "ground_state": {"method": "r²SCAN", "program": "dft", "energy_above_hull_meV_per_atom": 107, "magnetic_order": null}, "notes_on_the_results": {"notes": ["By Löwdin's projections in the DFT code, Au's d orbitals hold 9.55 electrons, and dxy + dx²−y² − (dxz + dyz)/2 − dz² is 0.00, with z along the axis of Vzz. These counts move charge from anions to cations, so they compare only between sites with like neighbours, and to about 0.03 electron. A positive imbalance makes Vzz more positive, but uneven p orbitals, which aren't counted, often outweigh it.", "The gradient at Au is less sure than the known error says. Those of linear gold(I) were 11 to 38% too small, and those of square-planar gold(III) up to 1.9 mm/s off, most of all where the measured one is near zero.", "At Y1, Y2 and Sc, a coarser mesh of k-points may change the gradient by up to a quarter, or by 0.04 × 10²¹ V/m² where it is small.", "Where the asymmetry is near 1, Vzz's sign and axis say little."]}, "run_times": {"this_property": ["r²SCAN single point with electric field gradients (4 atoms, 10,240 k-points): 2.9 min on 4 vCPUs (Intel Xeon).", "r²SCAN single point with electric field gradients on a coarser k-mesh as a check (4 atoms, 3,888 k-points): 70 s on 4 vCPUs (Intel Xeon).", "r²SCAN single point (4 atoms, 1,944 k-points): 32 s on 4 vCPUs (AMD EPYC).", "Together these used 18 vCPU-minutes."]}}